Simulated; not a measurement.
{"formula": "RbBiHgCl6", "space_group": "P-31c", "property": "relaxed structure and formation energy", "method": {"name": "r²SCAN+rVV10", "program": "dft"}, "notes": ["A learned potential took the relaxation's first steps, and DFT finished it. No distortion of lower symmetry was looked for, except any that an order of spins or orbitals brings, so the crystal may be unstable against one.", "The values with spin–orbit coupling rest on a further run, with no atom moved. All the others leave it out. In our tests on four compounds of Pb, formation energies lay 0.12 eV per atom below measured enthalpies on average without the coupling, and 0.03 below with it.", "The hull is built from a list of measured and predicted phases of these elements, in the same method. Most of those were relaxed by a learned potential and then loosely by DFT, which in a few left the potential's cell as it was.", "Without spin–orbit coupling, which lowers free atoms of Tl, Pb, Bi and Po, the cohesive energy is too high.", "The formation energy is relative to bcc Rb, rhombohedral Bi, solid Hg and Cl₂ molecules.", "Our list of phases has no other structure of this formula, so none was compared."], "caution": "Some of these results are doubtful; see the notes after them.", "structure": {"cell": {"a": 7.027, "c": 13.698}, "sites": [["Rb", "2b", 0, 0, 0], ["Bi", "2c", "1/3", "2/3", 0.25], ["Hg", "2d", "2/3", "1/3", 0.25], ["Cl", "12i", 0.0046, 0.3792, 0.6361]], "relaxed_in": "r²SCAN+rVV10", "before_relaxation": {"source": "a calculated one from the Alexandria database", "space_group": "P-31c", "cell": {"a": 7.141, "c": 14.438}, "sites": [["Rb", "2b", 0, 0, 0], ["Bi", "2c", "1/3", "2/3", 0.25], ["Hg", "2d", "2/3", "1/3", 0.25], ["Cl", "12i", 0.0007, 0.3753, 0.6419]]}}, "values": {"formation_energy_eV_per_atom": -1.337, "energy_above_hull_meV_per_atom": 42, "cohesive_energy_eV_per_atom": 2.67, "band_gap_eV": 3.45, "gap_is_direct": false, "least_direct_gap_eV": 3.53, "density_g_per_cm3": 4.01, "volume_Å3_per_atom": 32.54, "magnetic_order": "none", "formation_energy_with_spin_orbit_eV_per_atom": -1.283, "band_gap_with_spin_orbit_eV": 3.35, "least_direct_gap_with_spin_orbit_eV": 3.38, "dimensions_of_bonding": 3, "is_polar": false, "nearest_neighbours_Å": {"Hg–Cl": 2.68, "Bi–Cl": 2.72, "Rb–Cl": 3.24}, "neighbours": {"Rb": "6 Cl at 3.24 Å [RbCl₆ octahedron]", "Bi": "6 Cl at 2.72 Å [BiCl₆ octahedron, angles 82 to 98°]", "Hg": "6 Cl at 2.68 Å [HgCl₆ octahedron, angles 83 to 99°]", "Cl": "1 Hg at 2.68 Å, 1 Bi at 2.72 Å (Hg–Cl–Bi 97°) and 1 Rb at 3.24 Å"}, "lowest_mixture_of_other_formulas": [{"formula": "RbBi2Cl7", "space_group": "P-1", "share_of_atoms": 0.444, "formation_energy_eV_per_atom": -1.485, "structure_is_by_analogy": true}, {"formula": "RbHg5Cl11", "space_group": "C2/m", "share_of_atoms": 0.378, "formation_energy_eV_per_atom": -1.037, "structure_is_from": "the Materials Project"}, {"formula": "Rb2BiCl5", "space_group": "Pnma", "share_of_atoms": 0.178, "formation_energy_eV_per_atom": -1.843, "structure_is_from": "Alexandria"}], "energy_above_that_mixture_meV_per_atom": 42}, "notes_on_the_results": {"notes": ["Through its 6 Cl, Bi shares edges with 3 Hg. Through its 6 Cl, Hg shares edges with 3 Bi. That count leaves out Rb.", "No moments survive from a start with parallel spins.", "The band gap is indirect, from M to Γ. The least direct gap lies at Γ.", "Spin–orbit coupling narrows the gap in r²SCAN+rVV10 little, if at all. In our tests on such compounds of Pb, Bi or Po, that gap was typically 20 to 30% narrower than HSE06's, which may itself be too wide."], "on_the_method": {"known_error": "On compounds with a large volume per atom in our tests, it missed measured formation enthalpies by 0.06 eV per atom and volumes by 1.7% on average. Its competing phases and elements may have used any of our builds. Put on one zero, their energies agreed within 0.13 meV per atom in nine of ten, but about one magnetic run in fifty ended in another state."}}, "run_times": {"relaxation_and_ground_state": ["The learned potential PET-MAD, first guess at the structure, which DFT may not use (18 atoms): 9 s on 4 vCPUs (AMD EPYC).", "r²SCAN+rVV10 single point, 2 runs (18 atoms): 9 s (75 k-points) and 16 s (32 k-points, spin-polarised) on 16 vCPUs.", "r²SCAN+rVV10 single point (18 atoms, 12 k-points): 16 s on 4 vCPUs (Intel Xeon).", "r²SCAN+rVV10 relaxation (18 atoms, 32 k-points, 7 steps): 18 s on 16 vCPUs (Intel Xeon).", "r²SCAN+rVV10 single point with band energies, 2 runs (18 atoms, 32 k-points): 8 s (bands at 9 k-points) and 17 s (bands at 29 k-points) on 16 vCPUs (Intel Xeon).", "r²SCAN+rVV10+SOC single point with band energies (18 atoms, 12 k-points, bands at 8 k-points): 16 s on 16 vCPUs (Intel Xeon).", "Together these used 24 vCPU-minutes."]}}